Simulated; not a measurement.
{"formula": "KYZnSe3", "space_group": "Cmcm", "property": "effective masses", "method": {"name": "r²SCAN+rVV10 without spin–orbit coupling or phonons, as the bare bands' conductivity masses, averaged over each edge's carriers at 300 K", "program": "The DFT code and BoltzTraP2 26.3.1", "known_error": "In our tests against HSE06 with spin–orbit coupling, r²SCAN's mean masses were 8% off for the electrons of 12 semiconductors and 13% off for the holes of nine, which were mostly too light."}, "notes": ["A carrier's mass is the harmonic mean over directions.", "The distance to the next band is the least at one k-point, among the states within 0.1 eV of the edge.", "Coordinates of k are in the reciprocal axes of the conventional cell.", "The remaining notes are on the crystal's structure and ground state.", "The gap in r²SCAN+rVV10 is typically 20 to 30% too narrow, by our tests."], "values": {"electron_mass_mₑ": 0.6, "electron_masses_by_direction_mₑ": {"along a": 0.3, "along b": 1.2, "along c": 1.2}, "electron_density_of_states_mass_mₑ": 0.79, "effective_density_of_conduction_states_at_300_K_per_cm3": 1.8e+19, "conduction_bottom_at": "zone-boundary point k = (0, 1, 0)", "distance_to_the_next_conduction_band_eV": 0.23, "hole_mass_mₑ": 0.66, "hole_masses_by_direction_mₑ": {"along a": 0.27, "along b": 2.5, "along c": 2.8}, "hole_density_of_states_mass_mₑ": 1.1, "effective_density_of_valence_states_at_300_K_per_cm3": 3e+19, "valence_top_at": "Γ", "distance_to_the_next_valence_band_eV": 0.01}, "structure": {"cell": {"a": 4.098, "b": 14.406, "c": 10.875}, "sites": [["K", "4c", 0, 0.2536, 0.25], ["Y", "4a", 0, 0, 0], ["Zn", "4c", 0, 0.5381, 0.25], ["Se", "4c", 0, 0.9339, 0.25], ["Se", "8f", 0, 0.3703, 0.5633]], "relaxed_in": "r²SCAN+rVV10", "starting_structure": "a calculated one from the Alexandria database"}, "ground_state": {"method": "r²SCAN+rVV10", "program": "dft", "energy_above_hull_meV_per_atom": 19, "magnetic_order": "none"}, "run_times": {"this_property": ["r²SCAN+rVV10 single point with band energies, 6 runs (12 atoms, 48 k-points): from 8 s (bands at 42 k-points) to 35 s (bands at 248 k-points) on 16 vCPUs, summing to 2.0 min.", "BoltzTraP2, band interpolation and Boltzmann transport (12 atoms, 6 bands, 654 irreducible k-points): 12 s on 4 vCPUs (Intel Xeon).", "Together these used 33 vCPU-minutes."]}}